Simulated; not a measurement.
{"title": "On ZnF₂(110), one Zn atom takes 1 CH₃ in exchange for the surface's halide", "sort": "ligand exchange", "process": "A model of a step in thermal atomic layer etching. Materials and reagents are varied systematically, so this pair needn't be a known or workable etch.", "surface": "ZnF₂(110). The reacting atom is one of the top Zn atoms, chosen for its low coordination. It starts with 5 F as neighbours, of which no F is terminal.", "notation": "Each energy is that of its equation's right side less the left, so it's negative where energy is released. What isn't in square brackets is a gas.", "series": [{"series": "On fluorides and fluorinated surfaces, a metal atom takes 1 CH₃ in exchange for the surface's halide", "what_changes": "the surface", "here": "ZnF₂(110)"}, {"series": "On surfaces of ZnF₂, a metal atom takes 1 CH₃ in exchange for the surface's halide", "what_changes": "the face or the site", "here": "ZnF₂(110)"}, {"series": "On the (110) face of a rutile difluoride, a metal atom takes 1 CH₃ in exchange for the surface's halide", "what_changes": "the compound", "here": "ZnF₂"}, {"series": "On ZnF₂(110), one Zn atom takes 1 of an anionic ligand in exchange for the surface's halide", "what_changes": "the ligand", "here": "CH₃"}, {"series": "On ZnF₂(110), one Zn atom takes one CH₃ after another", "what_changes": "their number", "here": 1}], "method": {"slab": "The slab was cut from the crystal, at r²SCAN+rVV10's lattice, as a stoichiometric and nonpolar one whose ending the learned potential PET-MAD chose. Both its sides were relaxed in r²SCAN+rVV10 before its lowest atoms were held. For this record DFT relaxed all but the 40 held atoms of the slab's 144 (Zn₄₈F₉₆), in a periodic cell of 13.24 by 14.13 Å at 62° (1.65 nm²) that is 30 Å high.", "dft": "Plane-wave PAW DFT in our DFT code, with a cutoff of 570 eV (around which the plane waves fade out), the Γ point alone, Gaussian smearing of 0.02 eV and a dipole correction. Each gas is one molecule in a box, at the same cutoff. Structures were converged on r²SCAN+rVV10's own forces, to 0.03 eV/Å unless a doubt says otherwise, by our optimiser, in which a learned potential only chooses the next point. Each energy is then a single point with a search for lower electronic states, magnetic ones included. The values in HSE06-D3(BJ), rev-vdW-DF2, RPBE and ωB97M-V are such single points on r²SCAN+rVV10's structures, and not those methods' own minima or saddles. RPBE has no dispersion term, so can put a state that dispersion binds, as it does a large adsorbed molecule, far too high.", "search": "Each changed surface was searched with the potential PET-MAD-S 1.6, learned from r²SCAN without spin, with D3(BJ) added, in 144 to 624 relaxations from random starts, short hot dynamics, ligands placed anew and hops of anions. Only forms in which every ligand is whole and bonded to the reacting atom, and no other metal atom has moved by over 1.6 Å, were counted. Those counts include a deeper search, from new starts and with more moves of anions, for the surface without its Zn atom and 2 F. The vacancy was also searched without the limit on moves. Molecules' shapes and spins were searched with the learned potential OrbMol-v2. DFT relaxed the lowest one or few of each, and its own lowest is given. A lower form may exist.", "crystal": "The bulk crystal is ZnF₂ in the space group P4_2/mnm, relaxed in r²SCAN+rVV10, with a 5×5×7 mesh of k-points."}, "known_errors": ["This sort missed our check against the temperatures at which chlorosilanes and TiCl₄ begin to etch fluoride powders, which tests only an order. Over 17 cases, the energy of an atom's whole removal from one flat face in r²SCAN+rVV10 put 28 of 38 like pairs (74%) in the measured order, where the mark was 75% and chance gives 50%. Those cases rest on seven slabs, and no other ligand or sort of surface was tested.", "A search with twice the effort and another seed led DFT to a form of one of the changed surfaces over 0.1 eV lower in 11 of 46 repeated cases (by up to 1.33 eV). Those repeats were made without any deeper search. On halides, slabs with 1.5 to 2.1 times the atoms changed 12 cases' energies by 0.076 eV on average (2.1% of their mean size), and by at most 0.22. VASP, on the same structures and where it found the same total moments, changed 26 cases' energies by 0.035 eV on average (1.3% of their mean size), and by at most 0.18. A finer k-mesh changed 24 cases' energies by 0.007 eV on average (0.2% of their mean size), and by at most 0.08.", "With two or more ligands on the atom, one search alone can miss a far lower form. ", "Molecules and crystals passed our check of the changes between like cases, against measured or tabulated enthalpies, which include the vibrations that these energies lack. r²SCAN+rVV10's mean errors, with their shares of the enthalpies' mean size, were 0.17 eV (5%) for 19 sublimations of halides, 0.10 eV (9%) for 13 gaseous dimers and adducts, 0.31 eV (33%) for 9 gas reactions that each exchange two to four F for Cl (half of it from InF₃ alone) and 0.33 eV (35%) for 4 reactions that form gaseous acetylacetonates. In the first two groups its values mostly lie above the enthalpies. On r²SCAN+rVV10's structures the four shares were 4, 8, 50 and 52% in HSE06-D3(BJ); 11, 10, 39 and 46% in rev-vdW-DF2; 43, 42, 41 and 53% in RPBE; 4, 5, 35 and 24% in ωB97M-V.", "Energies are electronic ones, extrapolated to no smearing, with no zero-point, thermal or entropy terms and no spin–orbit coupling. They hold for this slab and coverage, and the slab's size wasn't varied for this case.", "These are differences between minima. No barrier was calculated, nor any decomposition of the ligands, and each gas is the one written molecule, though some would condense or form larger ones."], "values": [{"quantity": "energy to take up the last ligand from its acid", "definition": "[the starting surface] + CH₄ → [the surface with 1 CH₃ on its Zn atom and 1 F fewer] + HF", "eV": {"r²SCAN+rVV10": 2.2, "HSE06-D3(BJ)": 1.92, "rev-vdW-DF2": 1.74, "RPBE": 1.41, "ωB97M-V": 2.11}, "agreement": "The 4 methods with dispersion agree on the sign, and span 0.46 eV, or 21% of r²SCAN+rVV10's value. RPBE, without dispersion, has the same sign as r²SCAN+rVV10."}, {"quantity": "energy for the atom to leave with its ligands", "definition": "[the surface with 1 CH₃ on its Zn atom and 1 F fewer] → [the surface without its Zn atom and 2 F] + ZnF(CH₃)", "eV": {"r²SCAN+rVV10": 2.45, "HSE06-D3(BJ)": 2.22, "rev-vdW-DF2": 1.91, "RPBE": 0.99, "ωB97M-V": 2.33}, "agreement": "The 4 methods with dispersion agree on the sign, and span 0.54 eV, or 22% of r²SCAN+rVV10's value. RPBE, without dispersion, has the same sign as r²SCAN+rVV10."}, {"quantity": "energy for the atom to leave as its plain halide", "definition": "[the starting surface] → [the surface without its Zn atom and 2 F] + ZnF₂", "eV": {"r²SCAN+rVV10": 4.03, "HSE06-D3(BJ)": 3.59, "rev-vdW-DF2": 3.09, "RPBE": 1.83, "ωB97M-V": 3.85}, "agreement": "The 4 methods with dispersion agree on the sign, and span 0.94 eV, or 23% of r²SCAN+rVV10's value. RPBE, without dispersion, has the same sign as r²SCAN+rVV10."}, {"quantity": "energy of the whole removal from this site", "definition": "[the starting surface] + CH₄ → [the surface without its Zn atom and 2 F] + ZnF(CH₃) + HF", "eV": {"r²SCAN+rVV10": 4.65, "HSE06-D3(BJ)": 4.14, "rev-vdW-DF2": 3.64, "RPBE": 2.4, "ωB97M-V": 4.44}, "agreement": "The 4 methods with dispersion agree on the sign, and span 1.01 eV, or 22% of r²SCAN+rVV10's value. RPBE, without dispersion, has the same sign as r²SCAN+rVV10."}, {"quantity": "energy of the vacancy's healing", "definition": "[the surface without its Zn atom and 2 F] → [the surface without its Zn atom and 2 F, with its other metal atoms free to change sites]", "eV": {"HSE06-D3(BJ)": -0.65, "rev-vdW-DF2": -0.64, "RPBE": -0.57, "ωB97M-V": -0.68}}, {"quantity": "energy of the whole removal from the bulk crystal", "definition": "[one Zn atom's share of the bulk crystal] + CH₄ → ZnF(CH₃) + HF", "eV": {"r²SCAN+rVV10": 3.47, "HSE06-D3(BJ)": 3.13, "rev-vdW-DF2": 2.72, "RPBE": 1.84, "ωB97M-V": 3.31}, "agreement": "The 4 methods with dispersion agree on the sign, and span 0.75 eV, or 22% of r²SCAN+rVV10's value. RPBE, without dispersion, has the same sign as r²SCAN+rVV10."}, {"quantity": "energy to take up the last ligand from another reagent", "definition": "[the starting surface] + Al(CH₃)₃ → [the surface with 1 CH₃ on its Zn atom and 1 F fewer] + AlF(CH₃)₂", "eV": {"r²SCAN+rVV10": 0.03, "HSE06-D3(BJ)": -0.12, "rev-vdW-DF2": -0.37, "RPBE": -0.65, "ωB97M-V": -0.01}, "agreement": "The 4 methods with dispersion lie on both sides of zero, and span 0.40 eV."}, {"quantity": "energy of the whole removal from this site by that reagent", "definition": "[the starting surface] + Al(CH₃)₃ → [the surface without its Zn atom and 2 F] + ZnF(CH₃) + AlF(CH₃)₂", "eV": {"r²SCAN+rVV10": 2.48, "HSE06-D3(BJ)": 2.1, "rev-vdW-DF2": 1.54, "RPBE": 0.34, "ωB97M-V": 2.33}, "agreement": "The 4 methods with dispersion agree on the sign, and span 0.94 eV, or 38% of r²SCAN+rVV10's value. RPBE, without dispersion, has the same sign as r²SCAN+rVV10."}], "notes": ["The energies of leaving and removal are to the vacancy at the atom's own site. Adding the energy of healing gives them once its neighbours have moved."], "states": {"about": "All of these are r²SCAN+rVV10's, unless a key names another method. An atom's number is its place in the cell, and a bonded neighbour is any atom within about 1.3 times the sum of the covalent radii. A slab's gap and edges are those of the whole thin slab at its k-points, surface states and underside included, so they aren't the material's own. Where a molecule has no bound empty level, its LUMO is a state of its box. The dipole is the whole cell's, and is positive where its positive end is on top. Numbers differ from state to state. Positions are those of the reacting atom, its ligands and their bonded neighbours, or of the atoms around a vacancy, with the vacuum along +z.", "each": [{"state": "the starting surface", "formula": "Zn₄₈F₉₆", "bonded_neighbours_Å": {"Zn43": "F87 1.96, F100 2.00, F120 2.00, F97 2.00, F123 2.00"}, "bonds_that_tie_it_to_the_surface_Å": {"Zn43": [1.96, 2.0, 2.0, 2.0, 2.0]}, "bader_charges_e": {"Zn43": 1.52}, "gap_eV": {"r²SCAN+rVV10": 3.79, "HSE06-D3(BJ)": 5.55}, "band_edges_from_the_vacuum_eV": {"r²SCAN+rVV10": {"highest_filled": -8.34, "lowest_empty": -4.55}, "HSE06-D3(BJ)": {"highest_filled": -9.63, "lowest_empty": -4.08}}, "dipole_e_Å": -0.05, "positions_Å": "Zn43 9.98 6.24 13.81; F87 9.83 6.24 11.85; F97 11.22 4.68 13.87; F100 11.22 7.80 13.88; F120 8.77 4.68 14.12; F123 8.77 7.80 14.12"}, {"state": "the surface with 1 CH₃ on its Zn atom and 1 F fewer", "formula": "Zn₄₈CH₃F₉₅", "other_starts_relaxed_by_dft_lie_higher_by_eV": [0.11, 0.11, 0.25], "bonded_neighbours_Å": {"Zn43": "C144 1.92, F97 2.05, F130 2.10, F100 2.12"}, "bonds_that_tie_it_to_the_surface_Å": {"Zn43": [2.05, 2.1, 2.12]}, "ligands'_bonds_to_metal_atoms_Å": ["CH₃: C144–Zn43 1.92"], "rise_from_its_starting_place_Å": 1.38, "bader_charges_e": {"Zn43": 1.12, "C144": -0.33, "sum over the ligands": -0.31}, "gap_eV": {"r²SCAN+rVV10": 2.48, "HSE06-D3(BJ)": 3.47}, "band_edges_from_the_vacuum_eV": {"r²SCAN+rVV10": {"highest_filled": -6.9, "lowest_empty": -4.42}, "HSE06-D3(BJ)": {"highest_filled": -7.45, "lowest_empty": -3.97}}, "dipole_e_Å": 0.11, "positions_Å": "Zn43 10.86 6.17 15.18; F97 11.29 4.62 13.92; F100 11.19 7.85 13.93; F130 12.95 6.25 15.09; C144 9.75 6.33 16.74; H145 8.70 6.29 16.45; H146 9.95 5.51 17.43; H147 9.94 7.27 17.25"}, {"state": "CH₄", "formula": "CH₄", "bonded_neighbours_Å": {"H1": "C2 1.09"}, "bader_charges_e": {"H1": -0.01, "C2": 0.02}}, {"state": "HF", "formula": "HF", "bonded_neighbours_Å": {"H1": "F2 0.92"}, "bader_charges_e": {"H1": 0.72, "F2": -0.72}}, {"state": "the surface without its Zn atom and 2 F", "formula": "Zn₄₇F₉₄", "other_starts_relaxed_by_dft_lie_higher_by_eV": [0.1, 0.11], "bonded_neighbours_Å": {"F86": "Zn15 1.92, Zn17 1.93", "F96": "Zn42 1.90, Zn22 1.92", "F99": "Zn24 1.90, Zn43 1.91", "F119": "Zn42 1.91, Zn36 1.92", "Zn43": "F128 1.88, F99 1.91, F90 1.99, F124 2.08, F102 2.10", "Zn36": "F131 1.91, F119 1.92, F121 1.96, F118 2.06, F120 2.14", "Zn38": "F128 1.93, F132 1.93, F131 1.95, F123 2.15, F122 2.17, F121 2.22", "Zn22": "F127 1.92, F96 1.92, F97 1.97, F94 2.00, F95 2.18"}, "gap_eV": {"r²SCAN+rVV10": 3.79, "HSE06-D3(BJ)": 5.56}, "dipole_e_Å": 0.13, "positions_Å": "Zn22 13.20 4.50 13.74; Zn36 6.74 4.86 13.82; Zn38 6.72 7.88 14.09; Zn43 10.00 9.27 13.84; F86 9.79 6.23 11.87; F96 11.29 4.52 13.95; F99 11.41 7.98 13.91; F119 8.34 4.06 14.52"}, {"state": "ZnF(CH₃)", "formula": "ZnCH₃F", "bonded_neighbours_Å": {"Zn1": "F2 1.73, C3 1.89"}, "bader_charges_e": {"Zn1": 1.01, "F2": -0.72, "C3": -0.33}, "homo_lumo_gap_eV": {"r²SCAN+rVV10": 6.92, "HSE06-D3(BJ)": 7.43}, "positions_Å": "Zn1 7.51 8.55 7.48; F2 6.05 8.90 6.62; C3 9.10 8.16 8.41; H4 9.97 8.51 7.85; H5 9.10 8.65 9.39; H6 9.20 7.08 8.57"}, {"state": "ZnF₂", "formula": "ZnF₂", "bonded_neighbours_Å": {"Zn1": "F3 1.71, F2 1.71"}, "bader_charges_e": {"Zn1": 1.36, "F3": -0.68}}, {"state": "the surface without its Zn atom and 2 F, with its other metal atoms free to change sites", "formula": "Zn₄₇F₉₄", "other_starts_relaxed_by_dft_lie_higher_by_eV": [0.11], "bonded_neighbours_Å": {"Zn38": "F122 1.93, F86 1.97, F96 2.01, F120 2.03, F131 2.03", "F86": "Zn38 1.97, Zn15 2.03, Zn17 2.03", "F96": "Zn42 1.98, Zn38 2.01, Zn22 2.12", "F120": "Zn24 2.03, Zn43 2.03, Zn38 2.03", "Zn43": "F122 1.93, F90 1.97, F101 2.01, F120 2.03, F123 2.03", "Zn42": "F82 1.96, F96 1.98, F115 2.00, F93 2.01, F131 2.02", "Zn24": "F128 1.94, F127 1.94, F120 2.03, F98 2.03, F99 2.14, F97 2.14", "Zn36": "F119 1.88, F130 1.91, F117 2.01, F118 2.07, F131 2.07"}, "gap_eV": {"r²SCAN+rVV10": 3.79, "HSE06-D3(BJ)": 5.55}, "dipole_e_Å": 0.3}, {"state": "Al(CH₃)₃", "formula": "AlC₃H₉", "bonded_neighbours_Å": {"Al1": "C2 1.95, C10 1.95, C6 1.95"}, "bader_charges_e": {"Al1": 2.35, "C10": -0.75}}, {"state": "AlF(CH₃)₂", "formula": "AlC₂H₆F", "bonded_neighbours_Å": {"Al1": "F2 1.66, C3 1.94, C7 1.94"}, "bader_charges_e": {"Al1": 2.41, "F2": -0.89, "C7": -0.77}}]}, "run_times": ["r²SCAN+rVV10 relaxation in our DFT code, with the learned potential PET-MAD choosing the steps, 10 runs (141 to 147 atoms): 34 to 148 s each on 16 vCPUs (AMD EPYC).", "r²SCAN+rVV10 single point in our DFT code, with a search for lower electronic states, 10 runs (141 to 147 atoms): 64 to 119 s each on 16 vCPUs (AMD EPYC).", "search for low forms with the learned potential PET-MAD and D3(BJ), 4 runs (141 to 147 atoms): 1,971 to 4,785 s each on 16 vCPUs (AMD EPYC, Intel Xeon).", "search for low forms with the learned potential PET-MAD and D3(BJ), 2 runs (141 to 144 atoms): 1,988 to 2,667 s each on 32 vCPUs (AMD EPYC, Intel Xeon).", "rev-vdW-DF2 single point in our DFT code, with a search for lower electronic states, 4 runs (141 to 147 atoms): 45 to 67 s each on 16 vCPUs (AMD EPYC).", "RPBE single point in our DFT code, with a search for lower electronic states, 4 runs (141 to 147 atoms): 33 to 70 s each on 16 vCPUs (AMD EPYC).", "HSE06-D3(BJ) single point in our DFT code, with a search for lower electronic states, 3 runs (141 to 147 atoms): 16 to 18 s each on one H200.", "ωB97M-V single point in our DFT code, with a search for lower electronic states, 3 runs (141 to 147 atoms): 42 to 51 s each on one H200.", "search for a molecule's low forms with the learned potential OrbMol-v2, 6 runs (2 to 13 atoms): 10 to 18 s each on 8 vCPUs (AMD EPYC).", "r²SCAN+rVV10 relaxation of a molecule in our DFT code, with the learned potential OrbMol-v2 choosing the steps, 6 runs (2 to 13 atoms): 12 to 28 s each on 16 vCPUs (AMD EPYC).", "r²SCAN+rVV10 single point of a molecule in our DFT code, with a search for lower electronic states, 6 runs (2 to 13 atoms): 30 to 50 s each on 8 vCPUs (AMD EPYC).", "rev-vdW-DF2 single point of a molecule in our DFT code, with a search for lower electronic states, 6 runs (2 to 13 atoms): 16 to 33 s each on 8 vCPUs (AMD EPYC).", "RPBE single point of a molecule in our DFT code, with a search for lower electronic states, 6 runs (2 to 13 atoms): 9 to 19 s each on 8 vCPUs (AMD EPYC).", "HSE06-D3(BJ) single point of a molecule in our DFT code, with a search for lower electronic states, 6 runs (2 to 13 atoms): 19 to 41 s each on 8 vCPUs (AMD EPYC).", "ωB97M-V single point of a molecule in our DFT code, with a search for lower electronic states, 3 runs (2 to 5 atoms): 60 to 72 s each on 8 vCPUs (AMD EPYC).", "ωB97M-V single point in our DFT code, with a search for lower electronic states (141 atoms): 42 s on one H100.", "a run of our DFT code that needed more memory, 3 runs (6 to 13 atoms): 31 to 49 s each on 8 vCPUs (AMD EPYC).", "ωB97M-V single point of a molecule in our DFT code, with a search for lower electronic states, 3 runs (6 to 13 atoms): 17 to 19 s each on one H200.", "HSE06-D3(BJ) single point in our DFT code, with a search for lower electronic states (141 atoms): 18 s on one H100.", "r²SCAN+rVV10 single point of the bulk crystal in our DFT code, with a search for lower electronic states (6 atoms): 3 s on 16 vCPUs (AMD EPYC).", "rev-vdW-DF2 single point of the bulk crystal in our DFT code, with a search for lower electronic states (6 atoms): 4 s on 16 vCPUs (AMD EPYC).", "RPBE single point of the bulk crystal in our DFT code, with a search for lower electronic states (6 atoms): 3 s on 16 vCPUs (AMD EPYC).", "HSE06-D3(BJ) single point of the bulk crystal in our DFT code, with a search for lower electronic states (6 atoms): 47 s on 16 vCPUs (AMD EPYC).", "ωB97M-V single point of the bulk crystal in our DFT code, with a search for lower electronic states (6 atoms): 15 s on one H200."]}